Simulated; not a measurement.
{"formula": "Rb2Os3O5Cl7", "space_group": "C2/c", "property": "relaxed structure and formation energy", "method": {"name": "r²SCAN", "program": "dft", "known_error": "On oxides and halides in our tests, it missed measured formation enthalpies by 0.07 eV per atom and volumes by 1% on average. Its competing phases and elements may have used any of our builds. Put on one zero, their energies agreed within 0.13 meV per atom in nine of ten, but about one magnetic run in fifty ended in another state."}, "notes": ["A learned potential took the relaxation's first steps, and DFT finished it. No distortion of lower symmetry was looked for, except any that an order of spins or orbitals brings, so the crystal may be unstable against one.", "The hull is built from a list of measured and predicted phases of these elements, in the same method. Most of those were relaxed by a learned potential and then loosely by DFT, which in a few left the potential's cell as it was.", "In our tests the cohesive energies of 22 transition metals missed by 0.4 eV per atom on average, and a compound carries its elements' errors in proportion.", "A label such as Os1 counts that element's sites, in the structure's order.", "The formation energy is relative to bcc Rb, hcp Os, O₂ molecules and Cl₂ molecules.", "Our list of phases has no other structure of this formula, so none was compared.", "Without a U, r²SCAN can turn an insulating oxide or halide with moments into a metal.", "r²SCAN can give a metal moments that are too large, or that the real one lacks, and can choose the wrong order."], "caution": "Some of these results are doubtful; see the notes after them.", "values": {"formation_energy_eV_per_atom": -1.248, "energy_above_hull_meV_per_atom": 0, "cohesive_energy_eV_per_atom": 4.14, "band_gap_eV": 0.0, "states_at_fermi_level_per_eV_per_atom": 0.1, "unenhanced_sommerfeld_coefficient_mJ_per_K2_per_mol_of_atoms": 0.23, "density_g_per_cm3": 4.93, "volume_Å3_per_atom": 21.21, "magnetic_order": "antiferromagnetic", "kind_of_order_is_decided_in_this_method": true, "net_moment_μB_per_formula_unit": 0.0, "formation_energy_with_spin_orbit_eV_per_atom": -1.255, "band_gap_with_spin_orbit_eV": 0.0, "states_at_fermi_level_with_spin_orbit_per_eV_per_atom": null, "dimensions_of_bonding": 3, "is_polar": false, "nearest_neighbours_Å": {"Os–O": 1.84, "Os–Cl": 2.37, "Rb–Cl": 3.15}, "neighbours": {"Rb": "10 Cl at 3.15 to 3.63 Å", "Os1": "4 O at 1.87 Å and 2 Cl at 2.39 Å [OsO₄Cl₂ octahedron, angles 88 to 94°]", "Os2": "3 O (1 at 1.84 and 2 at 1.85 Å) and 3 Cl (2 at 2.37 and 1 at 2.43 Å) [OsO₃Cl₃ octahedron, angles 78 to 98°]", "O1, O2 and O3": "2 Os at 1.84 to 1.87 Å (159 to 180° apart)", "Cl1": "2 Os at 2.43 Å (127° apart) and 2 Rb at 3.63 Å", "Cl2, Cl3 and Cl4": "1 Os at 2.37 to 2.39 Å and 3 Rb at 3.15 to 3.61 Å"}, "shortest_distances_of_other_pairs_Å": {"Os–Os": 3.66}, "lowest_mixture_of_other_formulas": [{"formula": "Rb2OsCl6", "space_group": "I4/mmm", "share_of_atoms": 0.441, "formation_energy_eV_per_atom": -1.456, "structure_is_by_analogy": true}, {"formula": "Os2O5", "space_group": "C2/c", "share_of_atoms": 0.32, "formation_energy_eV_per_atom": -1.088, "structure_is_from": "OQMD"}, {"formula": "RbOsCl6", "space_group": "C2/c", "share_of_atoms": 0.157, "formation_energy_eV_per_atom": -1.111, "structure_is_by_analogy": true}, {"formula": "OsO4", "space_group": "C2/c", "share_of_atoms": 0.082, "formation_energy_eV_per_atom": -1.023, "structure_is_from": "the Materials Project"}], "energy_above_that_mixture_meV_per_atom": 0}, "structure": {"cell": {"a": 16.961, "b": 8.518, "c": 10.511, "beta": 108.23}, "sites": [["Rb", "8f", 0.2153, 0.0438, 0.359], ["Os", "4e", 0, 0.443, 0.25], ["Os", "8f", 0.0014, 0.2108, 0.9578], ["O", "4a", 0, 0, 0], ["O", "8f", 0.0004, 0.2933, 0.1204], ["O", "8f", 0.0004, 0.4025, 0.8765], ["Cl", "4e", 0, 0.9171, 0.25], ["Cl", "8f", 0.1459, 0.2019, 0.6175], ["Cl", "8f", 0.1485, 0.2116, 0.0314], ["Cl", "8f", 0.1482, 0.4393, 0.3237]], "relaxed_in": "r²SCAN", "before_relaxation": {"source": "a guess, made by putting other elements into another crystal's structure, and relaxing or resizing it with learned potentials", "space_group": "C2/c", "cell": {"a": 17.034, "b": 8.492, "c": 10.574, "beta": 108.99}, "sites": [["Rb", "8f", 0.2139, 0.041, 0.361], ["Os", "4e", 0, 0.4421, 0.25], ["Os", "8f", 0.0014, 0.2119, 0.9593], ["O", "4a", 0, 0, 0], ["O", "8f", 0.0004, 0.2898, 0.1231], ["O", "8f", 0.0006, 0.4022, 0.8761], ["Cl", "4e", 0, 0.915, 0.25], ["Cl", "8f", 0.1457, 0.2047, 0.6176], ["Cl", "8f", 0.1484, 0.2123, 0.0367], ["Cl", "8f", 0.148, 0.4419, 0.3255]]}}, "notes_on_the_results": {"notes": ["The values with spin–orbit coupling rest on a further run, with no atom moved and the spins started along c. All the others leave it out. The states vary steeply with energy near the Fermi level, so their average can be far from the density at that level itself.", "The states at the Fermi level are averaged over about 0.1 eV. Its bands overlap so little that this average may be what gives it most of them, so they and the Sommerfeld coefficient are only rough.", "Through its 4 O and 2 Cl, Os1 shares corners with 4 Os (Os–O–Os 159 to 162°). Through its 3 O and 3 Cl, Os2 shares corners with 4 Os (Os–O/Cl–Os 127 to 180°). That count leaves out Rb.", "The relaxed crystal is itself among the listed phases, one built by analogy with a form of Rb₂Nb₃O₅Cl₇.", "It has no gap, as the valence and conduction bands overlap, by at least 0.07 eV.", "With spin–orbit coupling it has no gap, as the valence and conduction bands overlap by at least 0.07 eV. Without it there is none, as they overlap by at least 0.07 eV. The two overlaps come from different k-points, so a change in them needn't all be the coupling's."]}, "run_times": {"relaxation_and_ground_state": ["The learned potential PET-MAD, first guess at the structure, which DFT may not use (34 atoms): 11 s on 4 vCPUs (AMD EPYC).", "r²SCAN single point, 24 runs: from 7 s (34 atoms, 30 k-points, light settings) to 2.9 min (68 atoms, 18 k-points, spin-polarised, light settings) on 16 vCPUs, summing to 21 min.", "r²SCAN relaxation, 2 runs (34 atoms, spin-polarised): 28 s (30 k-points, 4 steps) and 46 s (60 k-points, 6 steps) on 16 vCPUs (AMD EPYC).", "r²SCAN single point with band energies, 3 runs (34 atoms, 60 k-points, spin-polarised): from 2.2 min (bands at 157 k-points) to 3.9 min (bands at 118 k-points) on 16 vCPUs, summing to 9.8 min.", "r²SCAN single point with density of states (34 atoms, 30 k-points, 240-point k-mesh for the density of states, spin-polarised): 4.3 min on 16 vCPUs (Intel Xeon).", "r²SCAN+SOC single point with density of states (34 atoms, 30 k-points, 240-point k-mesh for the density of states): 28 min on 16 vCPUs (AMD EPYC).", "r²SCAN+SOC single point with band energies (34 atoms, 30 k-points, bands at 24 k-points): 92 s on 16 vCPUs (AMD EPYC).", "Together these used 17 vCPU-hours."]}}